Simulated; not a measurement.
{"material": "amorphous LaScO₃ on 4H-SiC", "family": "amorphous insulators on GaN and silicon carbide", "design": {"channel": "4H-SiC", "host": "La", "guest": "Sc", "share": 0.5, "nitrogen": 0}, "what": "one periodic stack of amorphous LaScO₃ and 4H-SiC(0001), with two interfaces", "formula": "La18Sc18C120H24O66Si120", "method": "Quenched from the melt with the learned potential PET-MAD, and partly relaxed in r²SCAN with the channel's inner planes held. The barriers use this stack's line-up, HSE06 edges for the channel, and dielectric-dependent PBE0 edges for the vibrating glass. The channel is two mirrored halves, whose backs are capped with hydrogen and face each other across a gap.", "check_against_measurements": {"summary": "Barriers for holes were compared with 18 photoemission values from three groups, mostly of simple oxides on GaN. A change of insulator within one group's values was 0.63 eV off, against 1.03 eV for predicting no change, but among the metal oxides alone it was hardly better than predicting no change. Barriers for electrons failed the same check (1.6 eV off, no better than no change), and oxynitrides, the interface's own dipole and the other properties are unchecked.", "properties": {"barrier for holes": {"bar": "missed, with an error in a change of 0.63 eV, where 0.5 was allowed and predicting no change gives 1.03", "least_change_taken_as_resolved": "0.65 eV"}}, "failed": {"barrier for electrons": "an error in a change of 1.63 eV, against a bar of 0.50 and 1.60 for predicting no change"}}, "known_limit": "Against 12 measured cases on GaN and SiC, ten of this method's conduction edges were within about 0.8 eV, as often high as low. MgO's was about 3 eV too low, and that of an oxide of Al and Ti 1.5 eV too high. So a change in the barrier for electrons between insulators was no better than predicting none.", "caveats": ["By our own rule, a cell is partly crystallised if its cations' strongest Bragg peak is over half a perfect crystal's. Glassy ones have 0.15 to 0.4 of it, and some lie between.", "The hybrid's gaps of these glasses can miss those of real films by about 2 eV either way. Silica's is 9.9 eV against a measured 8.9 (Afanas'ev and Stesmans, 2000), and MgO's barriers on GaN are 2.3 eV for holes and 0.1 for electrons, against a measured 1.2 and 2.8 (Supardan and colleagues, 2019)."], "quench_ps": 13.8, "partly_crystallised": false, "strongest_bragg_peak_of_the_cations": 0.305, "barriers_ev": {"electrons": 0.862, "holes": 1.456}, "r2scan_gap_at_one_k_point_ev": 2.003, "largest_force_left_ev_angstrom": 0.057, "structure_from_learned_potential": {"lattice_angstrom": [[9.228, 5.328, 0.0], [-9.228, 5.328, 0.0], [0.0, 0.0, 45.073]], "sites_fractional": [["Si", 0.002, 0.5048, 0.609], ["Si", 0.1665, 0.8352, 0.608], ["Si", 0.0027, 0.0018, 0.6073], ["Si", 0.1655, 0.3385, 0.6098], ["Si", 0.3354, 0.67, 0.6083], ["Si", 0.3358, 0.1694, 0.6], ["Si", 0.5005, 0.5058, 0.6123], ["Si", 0.6714, 0.8378, 0.6077], ["Si", 0.503, 0.9998, 0.6086], ["Si", 0.6683, 0.3346, 0.6102], ["Si", 0.8374, 0.6722, 0.6098], ["Si", 0.8362, 0.1729, 0.6083], ["C", 0.1683, 0.6701, 0.5943], ["C", 0.335, 0.0013, 0.5942], ["C", 0.1685, 0.1712, 0.5945], ["C", 0.3346, 0.5016, 0.5955], ["C", 0.5026, 0.8347, 0.5939], ["C", 0.5024, 0.3387, 0.5957], ["C", 0.6674, 0.6674, 0.5955], ["C", 0.8376, 0.0055, 0.5941], ["C", 0.6676, 0.169, 0.5947], ["C", 0.8337, 0.5023, 0.5954], ["C", 0.0021, 0.8363, 0.5938], ["C", 0.0017, 0.3381, 0.5943], ["Si", 0.1665, 0.6667, 0.5524], ["Si", 0.3335, 0.9993, 0.5514], ["Si", 0.1663, 0.1676, 0.5515], ["Si", 0.3338, 0.5006, 0.553], ["Si", 0.5006, 0.8333, 0.5522], ["Si", 0.5014, 0.3356, 0.5521], ["Si", 0.6663, 0.6663, 0.553], ["Si", 0.8336, 0.0007, 0.5522], ["Si", 0.6673, 0.1673, 0.5526], ["Si", 0.8335, 0.5002, 0.553], ["Si", 0.9995, 0.8329, 0.5521], ["Si", 0.0003, 0.3346, 0.5524], ["C", 0.1667, 0.5, 0.5383], ["C", 0.3333, 0.8333, 0.5383], ["C", 0.1667, 1.0, 0.5383], ["C", 0.3333, 0.3333, 0.5383], ["C", 0.5, 0.6667, 0.5383], ["C", 0.5, 0.1667, 0.5383], ["C", 0.6667, 0.5, 0.5383], ["C", 0.8333, 0.8333, 0.5383], ["C", 0.6667, 1.0, 0.5383], ["C", 0.8333, 0.3333, 0.5383], ["C", 0.0, 0.6667, 0.5383], ["C", 0.0, 0.1667, 0.5383], ["Si", 0.1667, 0.5, 0.4963], ["Si", 0.3333, 0.8333, 0.4963], ["Si", 0.1667, 1.0, 0.4963], ["Si", 0.3333, 0.3333, 0.4963], ["Si", 0.5, 0.6667, 0.4963], ["Si", 0.5, 0.1667, 0.4963], ["Si", 0.6667, 0.5, 0.4963], ["Si", 0.8333, 0.8333, 0.4963], ["Si", 0.6667, 1.0, 0.4963], ["Si", 0.8333, 0.3333, 0.4963], ["Si", 0.0, 0.6667, 0.4963], ["Si", 0.0, 0.1667, 0.4963], ["C", 0.1667, 0.6667, 0.4823], ["C", 0.3333, 0.0, 0.4823], ["C", 0.1667, 0.1667, 0.4823], ["C", 0.3333, 0.5, 0.4823], ["C", 0.5, 0.8333, 0.4823], ["C", 0.5, 0.3333, 0.4823], ["C", 0.6667, 0.6667, 0.4823], ["C", 0.8333, 0.0, 0.4823], ["C", 0.6667, 0.1667, 0.4823], ["C", 0.8333, 0.5, 0.4823], ["C", 0.0, 0.8333, 0.4823], ["C", 0.0, 0.3333, 0.4823], ["Si", 0.1667, 0.6667, 0.4404], ["Si", 0.3333, 0.0, 0.4404], ["Si", 0.1667, 0.1667, 0.4404], ["Si", 0.3333, 0.5, 0.4404], ["Si", 0.5, 0.8333, 0.4404], ["Si", 0.5, 0.3333, 0.4404], ["Si", 0.6667, 0.6667, 0.4404], ["Si", 0.8333, 0.0, 0.4404], ["Si", 0.6667, 0.1667, 0.4404], ["Si", 0.8333, 0.5, 0.4404], ["Si", 0.0, 0.8333, 0.4404], ["Si", 0.0, 0.3333, 0.4404], ["C", 1.0, 0.5, 0.4266], ["C", 0.1667, 0.8333, 0.4266], ["C", 0.0, 0.0, 0.4266], ["C", 0.1667, 0.3333, 0.4266], ["C", 0.3333, 0.6667, 0.4266], ["C", 0.3333, 0.1667, 0.4266], ["C", 0.5, 0.5, 0.4266], ["C", 0.6667, 0.8333, 0.4266], ["C", 0.5, 1.0, 0.4266], ["C", 0.6667, 0.3333, 0.4266], ["C", 0.8333, 0.6667, 0.4266], ["C", 0.8333, 0.1667, 0.4266], ["Si", 1.0, 0.5, 0.3846], ["Si", 0.1667, 0.8333, 0.3846], ["Si", 0.0, 0.0, 0.3846], ["Si", 0.1667, 0.3333, 0.3846], ["Si", 0.3333, 0.6667, 0.3846], ["Si", 0.3333, 0.1667, 0.3846], ["Si", 0.5, 0.5, 0.3846], ["Si", 0.6667, 0.8333, 0.3846], ["Si", 0.5, 1.0, 0.3846], ["Si", 0.6667, 0.3333, 0.3846], ["Si", 0.8333, 0.6667, 0.3846], ["Si", 0.8333, 0.1667, 0.3846], ["C", 0.1667, 0.6667, 0.3706], ["C", 0.3333, 0.0, 0.3706], ["C", 0.1667, 0.1667, 0.3706], ["C", 0.3333, 0.5, 0.3706], ["C", 0.5, 0.8333, 0.3706], ["C", 0.5, 0.3333, 0.3706], ["C", 0.6667, 0.6667, 0.3706], ["C", 0.8333, 0.0, 0.3706], ["C", 0.6667, 0.1667, 0.3706], ["C", 0.8333, 0.5, 0.3706], ["C", 0.0, 0.8333, 0.3706], ["C", 0.0, 0.3333, 0.3706], ["H", 0.1667, 0.6667, 0.3468], ["H", 0.3333, 0.0, 0.3468], ["H", 0.1667, 0.1667, 0.3468], ["H", 0.3333, 0.5, 0.3468], ["H", 0.5, 0.8333, 0.3468], ["H", 0.5, 0.3333, 0.3468], ["H", 0.6667, 0.6667, 0.3468], ["H", 0.8333, 0.0, 0.3468], ["H", 0.6667, 0.1667, 0.3468], ["H", 0.8333, 0.5, 0.3468], ["H", 0.0, 0.8333, 0.3468], ["H", 0.0, 0.3333, 0.3468], ["Si", 0.0003, 0.5041, 0.0002], ["Si", 0.1667, 0.8354, 0.0015], ["Si", 0.0008, 0.0061, 0.9979], ["Si", 0.1664, 0.3384, 0.0008], ["Si", 0.3354, 0.6672, 0.9999], ["Si", 0.3363, 0.1678, 0.0005], ["Si", 0.4999, 0.5022, 0.999], ["Si", 0.6712, 0.8384, 0.9986], ["Si", 0.4983, 0.9961, 0.9997], ["Si", 0.6641, 0.3325, 0.9988], ["Si", 0.8301, 0.6671, 0.9982], ["Si", 0.8326, 0.1702, 0.9994], ["C", 0.1677, 0.6684, 0.0139], ["C", 0.3335, 0.9999, 0.0145], ["C", 0.1677, 0.1694, 0.0133], ["C", 0.3342, 0.5015, 0.0145], ["C", 0.5022, 0.8329, 0.0138], ["C", 0.5016, 0.3361, 0.0139], ["C", 0.6669, 0.6697, 0.0133], ["C", 0.8353, 0.0046, 0.0134], ["C", 0.6648, 0.1668, 0.0134], ["C", 0.8318, 0.5009, 0.0132], ["C", 0.9979, 0.8359, 0.0125], ["C", 0.9983, 0.3363, 0.0142], ["Si", 0.167, 0.6671, 0.056], ["Si", 0.3332, 0.9997, 0.0561], ["Si", 0.1666, 0.167, 0.0554], ["Si", 0.3339, 0.5003, 0.0559], ["Si", 0.5008, 0.8331, 0.0556], ["Si", 0.5006, 0.3342, 0.0556], ["Si", 0.6667, 0.6673, 0.0552], ["Si", 0.8336, 0.0007, 0.0554], ["Si", 0.6664, 0.1668, 0.0554], ["Si", 0.8325, 0.4999, 0.0554], ["Si", 0.9996, 0.8339, 0.0553], ["Si", 0.9993, 0.3336, 0.0559], ["C", 0.1667, 0.5, 0.0697], ["C", 0.3333, 0.8333, 0.0697], ["C", 0.1667, 1.0, 0.0697], ["C", 0.3333, 0.3333, 0.0697], ["C", 0.5, 0.6667, 0.0697], ["C", 0.5, 0.1667, 0.0697], ["C", 0.6667, 0.5, 0.0697], ["C", 0.8333, 0.8333, 0.0697], ["C", 0.6667, 1.0, 0.0697], ["C", 0.8333, 0.3333, 0.0697], ["C", 0.0, 0.6667, 0.0697], ["C", 0.0, 0.1667, 0.0697], ["Si", 0.1667, 0.5, 0.1117], ["Si", 0.3333, 0.8333, 0.1117], ["Si", 0.1667, 1.0, 0.1117], ["Si", 0.3333, 0.3333, 0.1117], ["Si", 0.5, 0.6667, 0.1117], ["Si", 0.5, 0.1667, 0.1117], ["Si", 0.6667, 0.5, 0.1117], ["Si", 0.8333, 0.8333, 0.1117], ["Si", 0.6667, 1.0, 0.1117], ["Si", 0.8333, 0.3333, 0.1117], ["Si", 0.0, 0.6667, 0.1117], ["Si", 0.0, 0.1667, 0.1117], ["C", 0.1667, 0.6667, 0.1257], ["C", 0.3333, 0.0, 0.1257], ["C", 0.1667, 0.1667, 0.1257], ["C", 0.3333, 0.5, 0.1257], ["C", 0.5, 0.8333, 0.1257], ["C", 0.5, 0.3333, 0.1257], ["C", 0.6667, 0.6667, 0.1257], ["C", 0.8333, 0.0, 0.1257], ["C", 0.6667, 0.1667, 0.1257], ["C", 0.8333, 0.5, 0.1257], ["C", 0.0, 0.8333, 0.1257], ["C", 0.0, 0.3333, 0.1257], ["Si", 0.1667, 0.6667, 0.1676], ["Si", 0.3333, 0.0, 0.1676], ["Si", 0.1667, 0.1667, 0.1676], ["Si", 0.3333, 0.5, 0.1676], ["Si", 0.5, 0.8333, 0.1676], ["Si", 0.5, 0.3333, 0.1676], ["Si", 0.6667, 0.6667, 0.1676], ["Si", 0.8333, 0.0, 0.1676], ["Si", 0.6667, 0.1667, 0.1676], ["Si", 0.8333, 0.5, 0.1676], ["Si", 0.0, 0.8333, 0.1676], ["Si", 0.0, 0.3333, 0.1676], ["C", 1.0, 0.5, 0.1814], ["C", 0.1667, 0.8333, 0.1814], ["C", 0.0, 0.0, 0.1814], ["C", 0.1667, 0.3333, 0.1814], ["C", 0.3333, 0.6667, 0.1814], ["C", 0.3333, 0.1667, 0.1814], ["C", 0.5, 0.5, 0.1814], ["C", 0.6667, 0.8333, 0.1814], ["C", 0.5, 1.0, 0.1814], ["C", 0.6667, 0.3333, 0.1814], ["C", 0.8333, 0.6667, 0.1814], ["C", 0.8333, 0.1667, 0.1814], ["Si", 1.0, 0.5, 0.2234], ["Si", 0.1667, 0.8333, 0.2234], ["Si", 0.0, 0.0, 0.2234], ["Si", 0.1667, 0.3333, 0.2234], ["Si", 0.3333, 0.6667, 0.2234], ["Si", 0.3333, 0.1667, 0.2234], ["Si", 0.5, 0.5, 0.2234], ["Si", 0.6667, 0.8333, 0.2234], ["Si", 0.5, 1.0, 0.2234], ["Si", 0.6667, 0.3333, 0.2234], ["Si", 0.8333, 0.6667, 0.2234], ["Si", 0.8333, 0.1667, 0.2234], ["C", 0.1667, 0.6667, 0.2374], ["C", 0.3333, 0.0, 0.2374], ["C", 0.1667, 0.1667, 0.2374], ["C", 0.3333, 0.5, 0.2374], ["C", 0.5, 0.8333, 0.2374], ["C", 0.5, 0.3333, 0.2374], ["C", 0.6667, 0.6667, 0.2374], ["C", 0.8333, 0.0, 0.2374], ["C", 0.6667, 0.1667, 0.2374], ["C", 0.8333, 0.5, 0.2374], ["C", 0.0, 0.8333, 0.2374], ["C", 0.0, 0.3333, 0.2374], ["H", 0.1667, 0.6667, 0.2612], ["H", 0.3333, 0.0, 0.2612], ["H", 0.1667, 0.1667, 0.2612], ["H", 0.3333, 0.5, 0.2612], ["H", 0.5, 0.8333, 0.2612], ["H", 0.5, 0.3333, 0.2612], ["H", 0.6667, 0.6667, 0.2612], ["H", 0.8333, 0.0, 0.2612], ["H", 0.6667, 0.1667, 0.2612], ["H", 0.8333, 0.5, 0.2612], ["H", 0.0, 0.8333, 0.2612], ["H", 0.0, 0.3333, 0.2612], ["O", 0.3515, 0.7962, 0.7009], ["O", 0.6638, 0.994, 0.9068], ["O", 0.3352, 0.6747, 0.6445], ["La", 0.6024, 0.0015, 0.8541], ["Sc", 0.8365, 0.0305, 0.9346], ["O", 0.2258, 0.0725, 0.6954], ["O", 0.6579, 0.331, 0.646], ["O", 0.4734, 0.3159, 0.9085], ["O", 0.3119, 0.4838, 0.9095], ["O", 0.8791, 0.8861, 0.6989], ["O", 0.3795, 0.9611, 0.8712], ["O", 0.8328, 0.1792, 0.9627], ["O", 0.9872, 0.0832, 0.9007], ["La", 0.022, 0.754, 0.9255], ["O", 0.0595, 0.7345, 0.7021], ["O", 0.1624, 0.3498, 0.9649], ["O", 0.2518, 0.0431, 0.7637], ["O", 0.0298, 0.4338, 0.7616], ["Sc", 0.0181, 0.25, 0.8757], ["La", 0.5152, 0.7487, 0.6822], ["O", 0.1526, 0.5061, 0.6982], ["Sc", 0.9767, 0.3513, 0.6769], ["Sc", 0.0608, 0.2614, 0.7471], ["O", 0.8433, 0.1812, 0.6449], ["O", 0.8291, 0.4123, 0.8056], ["La", 0.2294, 0.2321, 0.9311], ["O", 0.0654, 0.7771, 0.8694], ["O", 0.2665, 0.3131, 0.7417], ["La", 0.2131, 0.0536, 0.8668], ["Sc", 0.0081, 0.3975, 0.8094], ["Sc", 0.6422, 0.4964, 0.9324], ["La", 0.9232, 0.6679, 0.8246], ["La", 0.4591, 0.0905, 0.9253], ["La", 0.7392, 0.5247, 0.6839], ["O", 0.2005, 0.2792, 0.8577], ["O", 0.6805, 0.9907, 0.6936], ["O", 0.0695, 0.2582, 0.7944], ["O", 0.8248, 0.5081, 0.9142], ["O", 0.4035, 0.5261, 0.8064], ["O", 0.7744, 0.5807, 0.7395], ["O", 0.6176, 0.8831, 0.8111], ["Sc", 0.6054, 0.3196, 0.8157], ["O", 0.685, 0.8548, 0.9622], ["O", 0.4888, 0.9821, 0.9642], ["La", 0.1991, 0.6626, 0.7415], ["O", 0.4929, 0.9899, 0.6439], ["O", 0.1559, 0.5923, 0.8306], ["O", 0.9703, 0.0388, 0.7553], ["La", 0.2793, 0.3043, 0.686], ["O", 0.1684, 0.839, 0.6443], ["La", 0.8813, 0.016, 0.8038], ["Sc", 0.4047, 0.2039, 0.74], ["O", 0.1519, 0.3296, 0.6456], ["O", 0.3613, 0.8056, 0.7816], ["O", 0.013, 0.0087, 0.6436], ["Sc", 0.1748, 0.5103, 0.9344], ["O", 0.3468, 0.165, 0.965], ["Sc", 0.1823, 0.6847, 0.6715], ["O", 0.0105, 0.5119, 0.6455], ["O", 0.0069, 0.5117, 0.9635], ["O", 0.2055, 0.6945, 0.9131], ["Sc", 0.5668, 0.9833, 0.7743], ["O", 0.6707, 0.5288, 0.8287], ["O", 0.4309, 0.257, 0.8407], ["O", 0.9796, 0.191, 0.7027], ["O", 0.087, 0.7465, 0.7799], ["O", 0.1342, 0.9908, 0.8191], ["O", 0.5072, 0.3286, 0.7032], ["Sc", 0.7894, 0.989, 0.7301], ["O", 0.5267, 0.341, 0.7761], ["O", 0.8416, 0.7837, 0.7915], ["O", 0.5412, 0.1211, 0.7396], ["La", 0.4663, 0.4733, 0.8673], ["O", 0.995, 0.3543, 0.9109], ["Sc", 0.0636, 0.8982, 0.6757], ["La", 0.564, 0.1312, 0.6844], ["O", 0.3309, 0.6587, 0.9642], ["O", 0.4985, 0.507, 0.6487], ["La", 0.5053, 0.7359, 0.9241], ["La", 0.6181, 0.6146, 0.774], ["Sc", 0.8532, 0.0182, 0.668], ["O", 0.5028, 0.5049, 0.9631], ["O", 0.6653, 0.3305, 0.962], ["La", 0.9896, 0.8363, 0.7454], ["O", 0.6853, 0.8514, 0.6438], ["O", 0.6277, 0.6334, 0.9038], ["O", 0.8527, 0.6877, 0.6456], ["O", 0.8804, 0.2023, 0.8415], ["La", 0.281, 0.2641, 0.8014], ["Sc", 0.2355, 0.7378, 0.8708], ["Sc", 0.8489, 0.3664, 0.9367], ["O", 0.8248, 0.6624, 0.9623], ["La", 0.7716, 0.3539, 0.7511], ["O", 0.2139, 0.9978, 0.9171], ["Sc", 0.2634, 0.9316, 0.7952], ["Sc", 0.3842, 0.6912, 0.8166], ["O", 0.5196, 0.0852, 0.8075], ["O", 0.8085, 0.351, 0.6995], ["O", 0.7815, 0.1212, 0.7639], ["O", 0.998, 0.0168, 0.9617], ["O", 0.6187, 0.814, 0.7462], ["O", 0.4312, 0.7382, 0.86]]}, "structure_after_r2scan": {"lattice_angstrom": [[9.228, 5.328, 0.0], [-9.228, 5.328, 0.0], [0.0, 0.0, 45.073]], "sites_fractional": [["Si", 0.0006, 0.502, 0.6086], ["Si", 0.1656, 0.8333, 0.6076], ["Si", 0.0027, 0.9998, 0.6075], ["Si", 0.1652, 0.3367, 0.6092], ["Si", 0.3351, 0.6681, 0.6074], ["Si", 0.3351, 0.1678, 0.5999], ["Si", 0.4997, 0.5034, 0.6117], ["Si", 0.6702, 0.8356, 0.6077], ["Si", 0.5016, 0.9979, 0.6079], ["Si", 0.6671, 0.3313, 0.6096], ["Si", 0.8363, 0.6697, 0.6097], ["Si", 0.8349, 0.1697, 0.6083], ["C", 0.1675, 0.6681, 0.5939], ["C", 0.3339, 0.9998, 0.5937], ["C", 0.1678, 0.1693, 0.5942], ["C", 0.3341, 0.4998, 0.595], ["C", 0.5023, 0.8334, 0.5935], ["C", 0.5019, 0.3369, 0.5953], ["C", 0.6671, 0.666, 0.5953], ["C", 0.8372, 0.0033, 0.5942], ["C", 0.6671, 0.1667, 0.5944], ["C", 0.8327, 0.5003, 0.5952], ["C", 0.0011, 0.8343, 0.5937], ["C", 0.0003, 0.3355, 0.5941], ["Si", 0.1661, 0.6663, 0.5523], ["Si", 0.3332, 0.9992, 0.5513], ["Si", 0.1662, 0.1672, 0.5514], ["Si", 0.3338, 0.5002, 0.5529], ["Si", 0.5009, 0.8332, 0.5522], ["Si", 0.5011, 0.3351, 0.552], ["Si", 0.6661, 0.6661, 0.5531], ["Si", 0.8337, 0.0002, 0.5524], ["Si", 0.6675, 0.1668, 0.5526], ["Si", 0.8333, 0.4998, 0.553], ["Si", 0.9992, 0.8326, 0.5522], ["Si", 0.0, 0.3342, 0.5525], ["C", 0.1667, 0.5, 0.5383], ["C", 0.3333, 0.8333, 0.5383], ["C", 0.1667, 1.0, 0.5383], ["C", 0.3333, 0.3333, 0.5383], ["C", 0.5, 0.6667, 0.5383], ["C", 0.5, 0.1667, 0.5383], ["C", 0.6667, 0.5, 0.5383], ["C", 0.8333, 0.8333, 0.5383], ["C", 0.6667, 1.0, 0.5383], ["C", 0.8333, 0.3333, 0.5383], ["C", 0.0, 0.6667, 0.5383], ["C", 0.0, 0.1667, 0.5383], ["Si", 0.1667, 0.5, 0.4963], ["Si", 0.3333, 0.8333, 0.4963], ["Si", 0.1667, 1.0, 0.4963], ["Si", 0.3333, 0.3333, 0.4963], ["Si", 0.5, 0.6667, 0.4963], ["Si", 0.5, 0.1667, 0.4963], ["Si", 0.6667, 0.5, 0.4963], ["Si", 0.8333, 0.8333, 0.4963], ["Si", 0.6667, 1.0, 0.4963], ["Si", 0.8333, 0.3333, 0.4963], ["Si", 0.0, 0.6667, 0.4963], ["Si", 0.0, 0.1667, 0.4963], ["C", 0.1667, 0.6667, 0.4823], ["C", 0.3333, 0.0, 0.4823], ["C", 0.1667, 0.1667, 0.4823], ["C", 0.3333, 0.5, 0.4823], ["C", 0.5, 0.8333, 0.4823], ["C", 0.5, 0.3333, 0.4823], ["C", 0.6667, 0.6667, 0.4823], ["C", 0.8333, 0.0, 0.4823], ["C", 0.6667, 0.1667, 0.4823], ["C", 0.8333, 0.5, 0.4823], ["C", 0.0, 0.8333, 0.4823], ["C", 0.0, 0.3333, 0.4823], ["Si", 0.1667, 0.6667, 0.4404], ["Si", 0.3333, 0.0, 0.4404], ["Si", 0.1667, 0.1667, 0.4404], ["Si", 0.3333, 0.5, 0.4404], ["Si", 0.5, 0.8333, 0.4404], ["Si", 0.5, 0.3333, 0.4404], ["Si", 0.6667, 0.6667, 0.4404], ["Si", 0.8333, 0.0, 0.4404], ["Si", 0.6667, 0.1667, 0.4404], ["Si", 0.8333, 0.5, 0.4404], ["Si", 0.0, 0.8333, 0.4404], ["Si", 0.0, 0.3333, 0.4404], ["C", 1.0, 0.5, 0.4266], ["C", 0.1667, 0.8333, 0.4266], ["C", 0.0, 0.0, 0.4266], ["C", 0.1667, 0.3333, 0.4266], ["C", 0.3333, 0.6667, 0.4266], ["C", 0.3333, 0.1667, 0.4266], ["C", 0.5, 0.5, 0.4266], ["C", 0.6667, 0.8333, 0.4266], ["C", 0.5, 1.0, 0.4266], ["C", 0.6667, 0.3333, 0.4266], ["C", 0.8333, 0.6667, 0.4266], ["C", 0.8333, 0.1667, 0.4266], ["Si", 1.0, 0.5, 0.3846], ["Si", 0.1667, 0.8333, 0.3846], ["Si", 0.0, 0.0, 0.3846], ["Si", 0.1667, 0.3333, 0.3846], ["Si", 0.3333, 0.6667, 0.3846], ["Si", 0.3333, 0.1667, 0.3846], ["Si", 0.5, 0.5, 0.3846], ["Si", 0.6667, 0.8333, 0.3846], ["Si", 0.5, 1.0, 0.3846], ["Si", 0.6667, 0.3333, 0.3846], ["Si", 0.8333, 0.6667, 0.3846], ["Si", 0.8333, 0.1667, 0.3846], ["C", 0.1667, 0.6667, 0.3706], ["C", 0.3333, 0.0, 0.3706], ["C", 0.1667, 0.1667, 0.3706], ["C", 0.3333, 0.5, 0.3706], ["C", 0.5, 0.8333, 0.3706], ["C", 0.5, 0.3333, 0.3706], ["C", 0.6667, 0.6667, 0.3706], ["C", 0.8333, 0.0, 0.3706], ["C", 0.6667, 0.1667, 0.3706], ["C", 0.8333, 0.5, 0.3706], ["C", 0.0, 0.8333, 0.3706], ["C", 0.0, 0.3333, 0.3706], ["H", 0.1667, 0.6667, 0.3468], ["H", 0.3333, 0.0, 0.3468], ["H", 0.1667, 0.1667, 0.3468], ["H", 0.3333, 0.5, 0.3468], ["H", 0.5, 0.8333, 0.3468], ["H", 0.5, 0.3333, 0.3468], ["H", 0.6667, 0.6667, 0.3468], ["H", 0.8333, 0.0, 0.3468], ["H", 0.6667, 0.1667, 0.3468], ["H", 0.8333, 0.5, 0.3468], ["H", 0.0, 0.8333, 0.3468], ["H", 0.0, 0.3333, 0.3468], ["Si", 0.9957, 0.4972, 0.9997], ["Si", 0.1661, 0.8334, 0.0077], ["Si", 0.9985, 0.0042, 0.9983], ["Si", 0.1649, 0.3339, 0.0007], ["Si", 0.3339, 0.663, 0.9993], ["Si", 0.3333, 0.1655, 0.0002], ["Si", 0.4986, 0.4993, 0.9987], ["Si", 0.6684, 0.8331, 0.9991], ["Si", 0.4974, 0.9926, 0.0001], ["Si", 0.6612, 0.3274, 0.9991], ["Si", 0.827, 0.6606, 0.9974], ["Si", 0.8297, 0.165, 0.0002], ["C", 0.1651, 0.6645, 0.0133], ["C", 0.3333, 0.9988, 0.0149], ["C", 0.166, 0.166, 0.0136], ["C", 0.3327, 0.4985, 0.0142], ["C", 0.4995, 0.8287, 0.0138], ["C", 0.499, 0.3326, 0.0136], ["C", 0.6663, 0.6659, 0.0132], ["C", 0.8326, 0.0, 0.0139], ["C", 0.6625, 0.163, 0.0138], ["C", 0.8298, 0.4969, 0.013], ["C", 0.9966, 0.8323, 0.0118], ["C", 0.9971, 0.3326, 0.0141], ["Si", 0.1666, 0.6656, 0.0564], ["Si", 0.334, 0.0005, 0.0568], ["Si", 0.1664, 0.167, 0.0555], ["Si", 0.3342, 0.4999, 0.0556], ["Si", 0.5006, 0.8321, 0.0555], ["Si", 0.5, 0.3338, 0.0554], ["Si", 0.6662, 0.666, 0.0551], ["Si", 0.8332, 0.0003, 0.0555], ["Si", 0.6661, 0.166, 0.0555], ["Si", 0.8317, 0.4987, 0.0552], ["Si", 0.9985, 0.8332, 0.0559], ["Si", 0.9988, 0.3328, 0.0557], ["C", 0.1667, 0.5, 0.0697], ["C", 0.3333, 0.8333, 0.0697], ["C", 0.1667, 1.0, 0.0697], ["C", 0.3333, 0.3333, 0.0697], ["C", 0.5, 0.6667, 0.0697], ["C", 0.5, 0.1667, 0.0697], ["C", 0.6667, 0.5, 0.0697], ["C", 0.8333, 0.8333, 0.0697], ["C", 0.6667, 1.0, 0.0697], ["C", 0.8333, 0.3333, 0.0697], ["C", 0.0, 0.6667, 0.0697], ["C", 0.0, 0.1667, 0.0697], ["Si", 0.1667, 0.5, 0.1117], ["Si", 0.3333, 0.8333, 0.1117], ["Si", 0.1667, 1.0, 0.1117], ["Si", 0.3333, 0.3333, 0.1117], ["Si", 0.5, 0.6667, 0.1117], ["Si", 0.5, 0.1667, 0.1117], ["Si", 0.6667, 0.5, 0.1117], ["Si", 0.8333, 0.8333, 0.1117], ["Si", 0.6667, 1.0, 0.1117], ["Si", 0.8333, 0.3333, 0.1117], ["Si", 0.0, 0.6667, 0.1117], ["Si", 0.0, 0.1667, 0.1117], ["C", 0.1667, 0.6667, 0.1257], ["C", 0.3333, 0.0, 0.1257], ["C", 0.1667, 0.1667, 0.1257], ["C", 0.3333, 0.5, 0.1257], ["C", 0.5, 0.8333, 0.1257], ["C", 0.5, 0.3333, 0.1257], ["C", 0.6667, 0.6667, 0.1257], ["C", 0.8333, 0.0, 0.1257], ["C", 0.6667, 0.1667, 0.1257], ["C", 0.8333, 0.5, 0.1257], ["C", 0.0, 0.8333, 0.1257], ["C", 0.0, 0.3333, 0.1257], ["Si", 0.1667, 0.6667, 0.1676], ["Si", 0.3333, 0.0, 0.1676], ["Si", 0.1667, 0.1667, 0.1676], ["Si", 0.3333, 0.5, 0.1676], ["Si", 0.5, 0.8333, 0.1676], ["Si", 0.5, 0.3333, 0.1676], ["Si", 0.6667, 0.6667, 0.1676], ["Si", 0.8333, 0.0, 0.1676], ["Si", 0.6667, 0.1667, 0.1676], ["Si", 0.8333, 0.5, 0.1676], ["Si", 0.0, 0.8333, 0.1676], ["Si", 0.0, 0.3333, 0.1676], ["C", 1.0, 0.5, 0.1814], ["C", 0.1667, 0.8333, 0.1814], ["C", 0.0, 0.0, 0.1814], ["C", 0.1667, 0.3333, 0.1814], ["C", 0.3333, 0.6667, 0.1814], ["C", 0.3333, 0.1667, 0.1814], ["C", 0.5, 0.5, 0.1814], ["C", 0.6667, 0.8333, 0.1814], ["C", 0.5, 1.0, 0.1814], ["C", 0.6667, 0.3333, 0.1814], ["C", 0.8333, 0.6667, 0.1814], ["C", 0.8333, 0.1667, 0.1814], ["Si", 1.0, 0.5, 0.2234], ["Si", 0.1667, 0.8333, 0.2234], ["Si", 0.0, 0.0, 0.2234], ["Si", 0.1667, 0.3333, 0.2234], ["Si", 0.3333, 0.6667, 0.2234], ["Si", 0.3333, 0.1667, 0.2234], ["Si", 0.5, 0.5, 0.2234], ["Si", 0.6667, 0.8333, 0.2234], ["Si", 0.5, 1.0, 0.2234], ["Si", 0.6667, 0.3333, 0.2234], ["Si", 0.8333, 0.6667, 0.2234], ["Si", 0.8333, 0.1667, 0.2234], ["C", 0.1667, 0.6667, 0.2374], ["C", 0.3333, 0.0, 0.2374], ["C", 0.1667, 0.1667, 0.2374], ["C", 0.3333, 0.5, 0.2374], ["C", 0.5, 0.8333, 0.2374], ["C", 0.5, 0.3333, 0.2374], ["C", 0.6667, 0.6667, 0.2374], ["C", 0.8333, 0.0, 0.2374], ["C", 0.6667, 0.1667, 0.2374], ["C", 0.8333, 0.5, 0.2374], ["C", 0.0, 0.8333, 0.2374], ["C", 0.0, 0.3333, 0.2374], ["H", 0.1667, 0.6667, 0.2612], ["H", 0.3333, 0.0, 0.2612], ["H", 0.1667, 0.1667, 0.2612], ["H", 0.3333, 0.5, 0.2612], ["H", 0.5, 0.8333, 0.2612], ["H", 0.5, 0.3333, 0.2612], ["H", 0.6667, 0.6667, 0.2612], ["H", 0.8333, 0.0, 0.2612], ["H", 0.6667, 0.1667, 0.2612], ["H", 0.8333, 0.5, 0.2612], ["H", 0.0, 0.8333, 0.2612], ["H", 0.0, 0.3333, 0.2612], ["O", 0.35, 0.7911, 0.6991], ["O", 0.6474, 0.9762, 0.9084], ["O", 0.3341, 0.6698, 0.6433], ["La", 0.5881, 0.9652, 0.8551], ["Sc", 0.8246, 0.0158, 0.9359], ["O", 0.2247, 0.059, 0.6967], ["O", 0.6548, 0.3233, 0.6454], ["O", 0.4594, 0.2909, 0.908], ["O", 0.3047, 0.4666, 0.9104], ["O", 0.876, 0.872, 0.6979], ["O", 0.3541, 0.9266, 0.8668], ["O", 0.8245, 0.1677, 0.9637], ["O", 0.9694, 0.0456, 0.9026], ["La", 0.9969, 0.7236, 0.9208], ["O", 0.0551, 0.7209, 0.701], ["O", 0.1593, 0.3387, 0.9649], ["O", 0.239, 0.0103, 0.7649], ["O", 0.0216, 0.4149, 0.7566], ["Sc", 0.989, 0.2035, 0.8766], ["La", 0.5099, 0.7284, 0.6815], ["O", 0.1631, 0.5009, 0.6957], ["Sc", 0.9797, 0.3459, 0.6757], ["Sc", 0.0437, 0.231, 0.7453], ["O", 0.8401, 0.1738, 0.6449], ["O", 0.8231, 0.3924, 0.8042], ["La", 0.2094, 0.2077, 0.9305], ["O", 0.0426, 0.7453, 0.868], ["O", 0.2517, 0.2847, 0.7415], ["La", 0.1925, 0.0229, 0.8657], ["Sc", 0.0185, 0.4115, 0.8015], ["Sc", 0.6263, 0.4683, 0.9318], ["La", 0.8963, 0.6422, 0.8246], ["La", 0.4439, 0.067, 0.9248], ["La", 0.7326, 0.5103, 0.6827], ["O", 0.1799, 0.2469, 0.8609], ["O", 0.6804, 0.9781, 0.6945], ["O", 0.0464, 0.2412, 0.7942], ["O", 0.8069, 0.4756, 0.913], ["O", 0.3781, 0.4965, 0.8038], ["O", 0.7615, 0.552, 0.7375], ["O", 0.5934, 0.8477, 0.808], ["Sc", 0.5893, 0.2946, 0.8156], ["O", 0.6793, 0.8438, 0.9627], ["O", 0.4802, 0.9742, 0.9649], ["La", 0.1973, 0.6516, 0.7382], ["O", 0.4873, 0.9863, 0.6431], ["O", 0.1534, 0.5908, 0.8273], ["O", 0.9584, 0.0145, 0.7538], ["La", 0.2714, 0.2916, 0.6853], ["O", 0.167, 0.8354, 0.6438], ["La", 0.8593, 0.9874, 0.803], ["Sc", 0.3778, 0.1668, 0.737], ["O", 0.151, 0.3254, 0.6449], ["O", 0.3472, 0.7906, 0.7803], ["O", 0.0154, 0.0064, 0.6439], ["Sc", 0.1643, 0.492, 0.9342], ["O", 0.3372, 0.1536, 0.9647], ["Sc", 0.184, 0.681, 0.6697], ["O", 0.0082, 0.5067, 0.6451], ["O", 0.9987, 0.4989, 0.9629], ["O", 0.1824, 0.665, 0.9112], ["Sc", 0.5476, 0.9771, 0.7758], ["O", 0.6515, 0.4989, 0.8304], ["O", 0.4036, 0.226, 0.8377], ["O", 0.9891, 0.1848, 0.7], ["O", 0.0606, 0.7056, 0.7784], ["O", 0.097, 0.9501, 0.8185], ["O", 0.4985, 0.3112, 0.7029], ["Sc", 0.7636, 0.941, 0.7302], ["O", 0.511, 0.3128, 0.7755], ["O", 0.8127, 0.7499, 0.7888], ["O", 0.5275, 0.1011, 0.7392], ["La", 0.4446, 0.4454, 0.867], ["O", 0.9807, 0.3186, 0.9121], ["Sc", 0.0591, 0.8871, 0.6756], ["La", 0.567, 0.119, 0.6837], ["O", 0.3218, 0.6499, 0.9635], ["O", 0.497, 0.5012, 0.6482], ["La", 0.5005, 0.7108, 0.925], ["La", 0.5911, 0.5746, 0.7713], ["Sc", 0.8526, 0.0118, 0.6686], ["O", 0.5027, 0.5025, 0.9627], ["O", 0.6597, 0.3203, 0.9624], ["La", 0.9675, 0.804, 0.7447], ["O", 0.6833, 0.8477, 0.6437], ["O", 0.6197, 0.6082, 0.903], ["O", 0.8518, 0.6824, 0.6455], ["O", 0.8385, 0.1104, 0.8458], ["La", 0.258, 0.2317, 0.7992], ["Sc", 0.2205, 0.7091, 0.8688], ["Sc", 0.8389, 0.344, 0.9375], ["O", 0.8241, 0.6537, 0.9615], ["La", 0.7536, 0.3324, 0.7497], ["O", 0.2009, 0.9701, 0.9167], ["Sc", 0.2226, 0.8818, 0.7959], ["Sc", 0.3793, 0.6728, 0.815], ["O", 0.5421, 0.0826, 0.8104], ["O", 0.8077, 0.3385, 0.6985], ["O", 0.7563, 0.076, 0.7621], ["O", 0.9931, 0.0133, 0.9624], ["O", 0.5959, 0.7418, 0.7351], ["O", 0.416, 0.7022, 0.8595]]}, "definitions": "The barrier for holes is the channel's valence edge less the insulator's, and that for electrons is the insulator's conduction edge less the channel's. By our own rule, the glass's valence edge passes over one filled level for every 20 anions, which in oxides usually puts it 0.2 to 0.7 eV under the highest, and with nitrogen can put it further. Its conduction edge passes over up to as many empty levels that are spread over fewer than ten atoms.", "run_times": ["r²SCAN and HSE06 on the channel's crystal (8 atoms): 8 s on 16 vCPUs (Intel Xeon).", "melt, quench and vibrations of the glass with PET-MAD, 6 runs (100 atoms): 2,043 to 2,118 s each on 4 vCPUs (AMD EPYC).", "r²SCAN relaxation of the glass in the DFT code, 6 runs (100 atoms): 109 to 695 s each on 16 vCPUs (AMD EPYC, Intel Xeon).", "levels of the glass in the DFT code, once with HSE06 and twice with dielectric-dependent PBE0, 6 runs (100 atoms): 292 to 590 s each on 16 vCPUs (AMD EPYC, Intel Xeon).", "melt and quench of the insulator on the channel with PET-MAD, 10 runs (270 atoms): 639 to 3,447 s each on 16 vCPUs (AMD EPYC, Intel Xeon).", "r²SCAN relaxation of the stack in the DFT code, 10 runs (366 atoms): 250 to 533 s each on 16 vCPUs (AMD EPYC, Intel Xeon)."]}